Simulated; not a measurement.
{"material": "amorphous Si₀.₉Nd₀.₁O₁.₉₅ on GaN", "family": "amorphous insulators on GaN and silicon carbide", "design": {"channel": "GaN", "host": "Si", "guest": "Nd", "share": 0.1, "nitrogen": 0}, "what": "one periodic stack of amorphous Si₀.₉Nd₀.₁O₁.₉₅ and GaN(0001), with two interfaces", "formula": "Ga120Nd4H18N120O87Si36", "method": "Quenched from the melt with the learned potential PET-MAD, and partly relaxed in r²SCAN (our DFT code) with the channel's inner planes held. The barriers use this stack's line-up, HSE06 edges for the channel, and dielectric-dependent PBE0 edges for the vibrating glass. The channel is two mirrored halves, whose backs are capped with hydrogen and face each other across a gap.", "check_against_measurements": {"summary": "Barriers for holes were compared with 18 photoemission values from three groups, mostly of simple oxides on GaN. A change of insulator within one group's values was 0.63 eV off, against 1.03 eV for predicting no change, but among the metal oxides alone it was hardly better than predicting no change. Barriers for electrons failed the same check (1.6 eV off, no better than no change), and oxynitrides, the interface's own dipole and the other properties are unchecked.", "properties": {"barrier for holes": {"bar": "missed, with an error in a change of 0.63 eV, where 0.5 was allowed and predicting no change gives 1.03", "least_change_taken_as_resolved": "0.65 eV"}}, "failed": {"barrier for electrons": "an error in a change of 1.63 eV, against a bar of 0.50 and 1.60 for predicting no change"}}, "known_limit": "Against 12 measured cases on GaN and SiC, ten of this method's conduction edges were within about 0.8 eV, as often high as low. MgO's was about 3 eV too low, and that of an oxide of Al and Ti 1.5 eV too high. So a change in the barrier for electrons between insulators was no better than predicting none. Where our DFT code holds a lanthanide's 4f shell in the core, it uses pslibrary's PAW files with an added f projector. That projector was set by agreement with VASP, so a repeat in VASP isn't wholly independent.", "caveats": ["The learned potential treated Nd as La. DFT has Nd with its 4f shell in the core, so the edges leave out any 4f levels.", "By our own rule, a cell is partly crystallised if its cations' strongest Bragg peak is over half a perfect crystal's. Glassy ones have 0.15 to 0.4 of it, and some lie between.", "The hybrid's gaps of these glasses can miss those of real films by about 2 eV either way. Silica's is 9.9 eV against a measured 8.9 (Afanas'ev and Stesmans, 2000), and MgO's barriers on GaN are 2.3 eV for holes and 0.1 for electrons, against a measured 1.2 and 2.8 (Supardan and colleagues, 2019)."], "against_photoemission": "This very pair wasn't compared. In the check's SiO₂ on GaN, the barrier for holes is within 0.1 eV of the median of 2 series of measurements (whose values span 1.2 eV). This design may miss by another amount.", "quench_ps": 13.8, "partly_crystallised": false, "strongest_bragg_peak_of_the_cations": 0.193, "barriers_ev": {"electrons": 3.156, "holes": 2.394}, "r2scan_gap_at_one_k_point_ev": 1.564, "largest_force_left_ev_angstrom": 0.05, "structure_from_learned_potential": {"lattice_angstrom": [[9.567, 5.524, 0.0], [-9.567, 5.524, 0.0], [0.0, 0.0, 46.774]], "sites_fractional": [["Ga", 0.9968, 0.4964, 0.5929], ["Ga", 0.1638, 0.8313, 0.5994], ["Ga", 0.9953, 0.0097, 0.5998], ["Ga", 0.1544, 0.3211, 0.6036], ["Ga", 0.3325, 0.663, 0.6006], ["Ga", 0.3265, 0.1618, 0.5971], ["Ga", 0.4957, 0.4972, 0.5938], ["Ga", 0.6582, 0.83, 0.5988], ["Ga", 0.491, 0.9923, 0.6012], ["Ga", 0.663, 0.3322, 0.5999], ["Ga", 0.8359, 0.667, 0.6021], ["Ga", 0.8195, 0.1575, 0.5984], ["N", 0.1635, 0.6647, 0.5858], ["N", 0.327, 0.9946, 0.5853], ["N", 0.1643, 0.1687, 0.5848], ["N", 0.3276, 0.4954, 0.5866], ["N", 0.4929, 0.8298, 0.585], ["N", 0.4965, 0.3308, 0.5855], ["N", 0.6678, 0.6627, 0.5871], ["N", 0.8233, 0.9923, 0.5845], ["N", 0.6538, 0.1631, 0.5861], ["N", 0.8318, 0.5009, 0.5858], ["N", 0.9988, 0.8386, 0.5878], ["N", 0.9927, 0.3272, 0.5866], ["Ga", 0.1681, 0.6681, 0.5436], ["Ga", 0.3332, 0.999, 0.544], ["Ga", 0.166, 0.1673, 0.544], ["Ga", 0.3309, 0.4993, 0.5444], ["Ga", 0.4993, 0.8335, 0.5442], ["Ga", 0.4997, 0.332, 0.5435], ["Ga", 0.6685, 0.6677, 0.5442], ["Ga", 0.8323, 0.9987, 0.5438], ["Ga", 0.6642, 0.1656, 0.5445], ["Ga", 0.8319, 0.5005, 0.5437], ["Ga", 0.0003, 0.835, 0.5451], ["Ga", 0.9998, 0.3308, 0.5441], ["N", 0.0, 0.5, 0.5306], ["N", 0.1667, 0.8333, 0.5306], ["N", 0.0, 0.0, 0.5306], ["N", 0.1667, 0.3333, 0.5306], ["N", 0.3333, 0.6667, 0.5306], ["N", 0.3333, 0.1667, 0.5306], ["N", 0.5, 0.5, 0.5306], ["N", 0.6667, 0.8333, 0.5306], ["N", 0.5, 0.0, 0.5306], ["N", 0.6667, 0.3333, 0.5306], ["N", 0.8333, 0.6667, 0.5306], ["N", 0.8333, 0.1667, 0.5306], ["Ga", 0.0, 0.5, 0.4888], ["Ga", 0.1667, 0.8333, 0.4888], ["Ga", 0.0, 0.0, 0.4888], ["Ga", 0.1667, 0.3333, 0.4888], ["Ga", 0.3333, 0.6667, 0.4888], ["Ga", 0.3333, 0.1667, 0.4888], ["Ga", 0.5, 0.5, 0.4888], ["Ga", 0.6667, 0.8333, 0.4888], ["Ga", 0.5, 0.0, 0.4888], ["Ga", 0.6667, 0.3333, 0.4888], ["Ga", 0.8333, 0.6667, 0.4888], ["Ga", 0.8333, 0.1667, 0.4888], ["N", 0.1667, 0.6667, 0.4751], ["N", 0.3333, 1.0, 0.4751], ["N", 0.1667, 0.1667, 0.4751], ["N", 0.3333, 0.5, 0.4751], ["N", 0.5, 0.8333, 0.4751], ["N", 0.5, 0.3333, 0.4751], ["N", 0.6667, 0.6667, 0.4751], ["N", 0.8333, 1.0, 0.4751], ["N", 0.6667, 0.1667, 0.4751], ["N", 0.8333, 0.5, 0.4751], ["N", 0.0, 0.8333, 0.4751], ["N", 1.0, 0.3333, 0.4751], ["Ga", 0.1667, 0.6667, 0.4333], ["Ga", 0.3333, 1.0, 0.4333], ["Ga", 0.1667, 0.1667, 0.4333], ["Ga", 0.3333, 0.5, 0.4333], ["Ga", 0.5, 0.8333, 0.4333], ["Ga", 0.5, 0.3333, 0.4333], ["Ga", 0.6667, 0.6667, 0.4333], ["Ga", 0.8333, 1.0, 0.4333], ["Ga", 0.6667, 0.1667, 0.4333], ["Ga", 0.8333, 0.5, 0.4333], ["Ga", 0.0, 0.8333, 0.4333], ["Ga", 1.0, 0.3333, 0.4333], ["N", 0.0, 0.5, 0.4196], ["N", 0.1667, 0.8333, 0.4196], ["N", 0.0, 0.0, 0.4196], ["N", 0.1667, 0.3333, 0.4196], ["N", 0.3333, 0.6667, 0.4196], ["N", 0.3333, 0.1667, 0.4196], ["N", 0.5, 0.5, 0.4196], ["N", 0.6667, 0.8333, 0.4196], ["N", 0.5, 0.0, 0.4196], ["N", 0.6667, 0.3333, 0.4196], ["N", 0.8333, 0.6667, 0.4196], ["N", 0.8333, 0.1667, 0.4196], ["Ga", 0.0, 0.5, 0.3777], ["Ga", 0.1667, 0.8333, 0.3777], ["Ga", 0.0, 0.0, 0.3777], ["Ga", 0.1667, 0.3333, 0.3777], ["Ga", 0.3333, 0.6667, 0.3777], ["Ga", 0.3333, 0.1667, 0.3777], ["Ga", 0.5, 0.5, 0.3777], ["Ga", 0.6667, 0.8333, 0.3777], ["Ga", 0.5, 0.0, 0.3777], ["Ga", 0.6667, 0.3333, 0.3777], ["Ga", 0.8333, 0.6667, 0.3777], ["Ga", 0.8333, 0.1667, 0.3777], ["N", 0.1667, 0.6667, 0.3641], ["N", 0.3333, 1.0, 0.3641], ["N", 0.1667, 0.1667, 0.3641], ["N", 0.3333, 0.5, 0.3641], ["N", 0.5, 0.8333, 0.3641], ["N", 0.5, 0.3333, 0.3641], ["N", 0.6667, 0.6667, 0.3641], ["N", 0.8333, 1.0, 0.3641], ["N", 0.6667, 0.1667, 0.3641], ["N", 0.8333, 0.5, 0.3641], ["N", 0.0, 0.8333, 0.3641], ["N", 1.0, 0.3333, 0.3641], ["H", 0.3333, 1.0, 0.3423], ["H", 0.1667, 0.1667, 0.3423], ["H", 0.3333, 0.5, 0.3423], ["H", 0.5, 0.8333, 0.3423], ["H", 0.6667, 0.6667, 0.3423], ["H", 0.6667, 0.1667, 0.3423], ["H", 0.8333, 0.5, 0.3423], ["H", 0.0, 0.8333, 0.3423], ["H", 1.0, 0.3333, 0.3423], ["Ga", 0.0081, 0.5007, 0.9983], ["Ga", 0.1681, 0.839, 0.9987], ["Ga", 0.0051, 0.0119, 0.0008], ["Ga", 0.176, 0.3365, 0.9986], ["Ga", 0.3435, 0.6687, 0.9978], ["Ga", 0.3375, 0.167, 0.9974], ["Ga", 0.506, 0.5025, 0.001], ["Ga", 0.6723, 0.8344, 0.0014], ["Ga", 0.5022, 0.9992, 0.0021], ["Ga", 0.6729, 0.3357, 0.0011], ["Ga", 0.8411, 0.6682, 0.999], ["Ga", 0.8357, 0.1657, 0.004], ["N", 0.1742, 0.6721, 0.0115], ["N", 0.3345, 0.0013, 0.0132], ["N", 0.1774, 0.1727, 0.0138], ["N", 0.3398, 0.5034, 0.0143], ["N", 0.5042, 0.8344, 0.0145], ["N", 0.5038, 0.3331, 0.0127], ["N", 0.6759, 0.6671, 0.0144], ["N", 0.8346, 0.9997, 0.0155], ["N", 0.6703, 0.1691, 0.0155], ["N", 0.8418, 0.5021, 0.0132], ["N", 0.0013, 0.8398, 0.013], ["N", 0.0057, 0.3335, 0.0134], ["Ga", 0.1686, 0.6679, 0.0542], ["Ga", 0.3327, 0.0004, 0.055], ["Ga", 0.1689, 0.1683, 0.0551], ["Ga", 0.3341, 0.5008, 0.0553], ["Ga", 0.5, 0.8326, 0.0556], ["Ga", 0.4996, 0.3328, 0.0549], ["Ga", 0.6683, 0.6665, 0.0556], ["Ga", 0.8332, 0.9991, 0.0565], ["Ga", 0.6668, 0.167, 0.0564], ["Ga", 0.8349, 0.5006, 0.0551], ["Ga", 0.9998, 0.834, 0.055], ["Ga", 0.0019, 0.3344, 0.0553], ["N", 0.0, 0.5, 0.0692], ["N", 0.1667, 0.8333, 0.0692], ["N", 0.0, 0.0, 0.0692], ["N", 0.1667, 0.3333, 0.0692], ["N", 0.3333, 0.6667, 0.0692], ["N", 0.3333, 0.1667, 0.0692], ["N", 0.5, 0.5, 0.0692], ["N", 0.6667, 0.8333, 0.0692], ["N", 0.5, 0.0, 0.0692], ["N", 0.6667, 0.3333, 0.0692], ["N", 0.8333, 0.6667, 0.0692], ["N", 0.8333, 0.1667, 0.0692], ["Ga", 0.0, 0.5, 0.1111], ["Ga", 0.1667, 0.8333, 0.1111], ["Ga", 0.0, 0.0, 0.1111], ["Ga", 0.1667, 0.3333, 0.1111], ["Ga", 0.3333, 0.6667, 0.1111], ["Ga", 0.3333, 0.1667, 0.1111], ["Ga", 0.5, 0.5, 0.1111], ["Ga", 0.6667, 0.8333, 0.1111], ["Ga", 0.5, 0.0, 0.1111], ["Ga", 0.6667, 0.3333, 0.1111], ["Ga", 0.8333, 0.6667, 0.1111], ["Ga", 0.8333, 0.1667, 0.1111], ["N", 0.1667, 0.6667, 0.1247], ["N", 0.3333, 1.0, 0.1247], ["N", 0.1667, 0.1667, 0.1247], ["N", 0.3333, 0.5, 0.1247], ["N", 0.5, 0.8333, 0.1247], ["N", 0.5, 0.3333, 0.1247], ["N", 0.6667, 0.6667, 0.1247], ["N", 0.8333, 1.0, 0.1247], ["N", 0.6667, 0.1667, 0.1247], ["N", 0.8333, 0.5, 0.1247], ["N", 0.0, 0.8333, 0.1247], ["N", 1.0, 0.3333, 0.1247], ["Ga", 0.1667, 0.6667, 0.1666], ["Ga", 0.3333, 1.0, 0.1666], ["Ga", 0.1667, 0.1667, 0.1666], ["Ga", 0.3333, 0.5, 0.1666], ["Ga", 0.5, 0.8333, 0.1666], ["Ga", 0.5, 0.3333, 0.1666], ["Ga", 0.6667, 0.6667, 0.1666], ["Ga", 0.8333, 1.0, 0.1666], ["Ga", 0.6667, 0.1667, 0.1666], ["Ga", 0.8333, 0.5, 0.1666], ["Ga", 0.0, 0.8333, 0.1666], ["Ga", 1.0, 0.3333, 0.1666], ["N", 0.0, 0.5, 0.1803], ["N", 0.1667, 0.8333, 0.1803], ["N", 0.0, 0.0, 0.1803], ["N", 0.1667, 0.3333, 0.1803], ["N", 0.3333, 0.6667, 0.1803], ["N", 0.3333, 0.1667, 0.1803], ["N", 0.5, 0.5, 0.1803], ["N", 0.6667, 0.8333, 0.1803], ["N", 0.5, 0.0, 0.1803], ["N", 0.6667, 0.3333, 0.1803], ["N", 0.8333, 0.6667, 0.1803], ["N", 0.8333, 0.1667, 0.1803], ["Ga", 0.0, 0.5, 0.2221], ["Ga", 0.1667, 0.8333, 0.2221], ["Ga", 0.0, 0.0, 0.2221], ["Ga", 0.1667, 0.3333, 0.2221], ["Ga", 0.3333, 0.6667, 0.2221], ["Ga", 0.3333, 0.1667, 0.2221], ["Ga", 0.5, 0.5, 0.2221], ["Ga", 0.6667, 0.8333, 0.2221], ["Ga", 0.5, 0.0, 0.2221], ["Ga", 0.6667, 0.3333, 0.2221], ["Ga", 0.8333, 0.6667, 0.2221], ["Ga", 0.8333, 0.1667, 0.2221], ["N", 0.1667, 0.6667, 0.2358], ["N", 0.3333, 1.0, 0.2358], ["N", 0.1667, 0.1667, 0.2358], ["N", 0.3333, 0.5, 0.2358], ["N", 0.5, 0.8333, 0.2358], ["N", 0.5, 0.3333, 0.2358], ["N", 0.6667, 0.6667, 0.2358], ["N", 0.8333, 1.0, 0.2358], ["N", 0.6667, 0.1667, 0.2358], ["N", 0.8333, 0.5, 0.2358], ["N", 0.0, 0.8333, 0.2358], ["N", 1.0, 0.3333, 0.2358], ["H", 0.3333, 1.0, 0.2576], ["H", 0.1667, 0.1667, 0.2576], ["H", 0.3333, 0.5, 0.2576], ["H", 0.5, 0.8333, 0.2576], ["H", 0.6667, 0.6667, 0.2576], ["H", 0.6667, 0.1667, 0.2576], ["H", 0.8333, 0.5, 0.2576], ["H", 0.0, 0.8333, 0.2576], ["H", 1.0, 0.3333, 0.2576], ["Si", 0.0172, 0.7872, 0.6588], ["O", 0.0866, 0.2624, 0.7846], ["Si", 0.1522, 0.6348, 0.8966], ["O", 0.2958, 0.3569, 0.7475], ["O", 0.5781, 0.8679, 0.6889], ["O", 0.7043, 0.365, 0.7925], ["O", 0.9782, 0.5141, 0.787], ["O", 0.877, 0.6252, 0.8431], ["O", 0.1376, 0.8628, 0.9606], ["O", 0.5353, 0.9714, 0.8802], ["O", 0.057, 0.5643, 0.8686], ["O", 0.9322, 0.2224, 0.6784], ["Si", 0.884, 0.7157, 0.816], ["O", 0.9992, 0.279, 0.9274], ["O", 0.6037, 0.4398, 0.6882], ["Si", 0.3028, 0.1277, 0.9257], ["Si", 0.6455, 0.4724, 0.7898], ["Nd", 0.681, 0.5139, 0.923], ["O", 0.4087, 0.4823, 0.6684], ["Si", 0.9786, 0.9633, 0.9063], ["O", 0.537, 0.1936, 0.6732], ["O", 0.8421, 0.2327, 0.7917], ["O", 0.8526, 0.8371, 0.8245], ["O", 0.1377, 0.0791, 0.7596], ["O", 0.8759, 0.017, 0.7711], ["Nd", 0.4073, 0.5712, 0.8778], ["O", 0.6804, 0.392, 0.6363], ["Si", 0.3837, 0.356, 0.8245], ["O", 0.4445, 0.7962, 0.7401], ["O", 0.5233, 0.0309, 0.9639], ["O", 0.4365, 0.1943, 0.7276], ["O", 0.9531, 0.3649, 0.7257], ["Si", 0.2095, 0.242, 0.7712], ["Si", 0.9786, 0.0133, 0.7457], ["O", 0.3028, 0.7435, 0.8824], ["O", 0.562, 0.4434, 0.7601], ["Si", 0.826, 0.3972, 0.7201], ["O", 0.9313, 0.8541, 0.7341], ["O", 0.6836, 0.3157, 0.9614], ["O", 0.5578, 0.2209, 0.8765], ["Si", 0.5426, 0.5434, 0.6897], ["O", 0.9996, 0.1263, 0.6297], ["O", 0.7649, 0.1217, 0.6356], ["O", 0.0637, 0.9507, 0.6534], ["Si", 0.6608, 0.1633, 0.9522], ["O", 0.0826, 0.6935, 0.918], ["O", 0.375, 0.9191, 0.8349], ["Si", 0.8496, 0.3759, 0.8028], ["O", 0.8582, 0.3855, 0.8372], ["O", 0.5607, 0.6599, 0.9163], ["O", 0.7985, 0.3805, 0.6858], ["Si", 0.9658, 0.9874, 0.8386], ["O", 0.3342, 0.1712, 0.9583], ["Nd", 0.4681, 0.796, 0.7892], ["O", 0.5389, 0.5368, 0.9623], ["O", 0.3821, 0.2721, 0.906], ["Si", 0.9622, 0.723, 0.7258], ["O", 0.4264, 0.9466, 0.6379], ["Si", 0.5294, 0.0929, 0.8975], ["Si", 0.9276, 0.1498, 0.794], ["Si", 0.084, 0.6793, 0.7804], ["O", 0.0378, 0.4958, 0.9599], ["O", 0.8084, 0.476, 0.8904], ["O", 0.0073, 0.748, 0.6922], ["O", 0.0806, 0.734, 0.7478], ["Si", 0.4227, 0.8513, 0.8594], ["O", 0.2436, 0.7426, 0.7882], ["Si", 0.014, 0.7545, 0.9404], ["O", 0.3134, 0.4369, 0.8374], ["O", 0.8746, 0.0131, 0.9193], ["O", 0.6689, 0.692, 0.6795], ["O", 0.0375, 0.7739, 0.8005], ["Si", 0.4509, 0.496, 0.7519], ["O", 0.0079, 0.1015, 0.9672], ["Si", 0.1132, 0.4277, 0.942], ["O", 0.915, 0.0936, 0.8263], ["Si", 0.6588, 0.3551, 0.6694], ["O", 0.4889, 0.0652, 0.7734], ["O", 0.9561, 0.9687, 0.8726], ["O", 0.4957, 0.5645, 0.7206], ["O", 0.3789, 0.0421, 0.9131], ["O", 0.8836, 0.6871, 0.6401], ["O", 0.1703, 0.4019, 0.6979], ["Si", 0.539, 0.1492, 0.7448], ["O", 0.5538, 0.4677, 0.8764], ["Nd", 0.2787, 0.0026, 0.8056], ["O", 0.4814, 0.7587, 0.8448], ["O", 0.3149, 0.1554, 0.6352], ["Si", 0.4276, 0.1133, 0.6979], ["O", 0.7972, 0.143, 0.9624], ["O", 0.8495, 0.5528, 0.7284], ["O", 0.1417, 0.0565, 0.915], ["Si", 0.8926, 0.5068, 0.8614], ["O", 0.155, 0.7864, 0.6426], ["O", 0.6643, 0.1592, 0.9181], ["Si", 0.6675, 0.8279, 0.6676], ["O", 0.8259, 0.9563, 0.6682], ["O", 0.6767, 0.8163, 0.9627], ["Si", 0.882, 0.1078, 0.6536], ["Si", 0.4693, 0.3003, 0.8759], ["O", 0.1163, 0.03, 0.827], ["O", 0.1892, 0.5249, 0.9128], ["Si", 0.2117, 0.0902, 0.6615], ["Si", 0.5387, 0.6802, 0.95], ["O", 0.997, 0.1386, 0.724], ["O", 0.399, 0.6821, 0.96], ["O", 0.6963, 0.2701, 0.7376], ["O", 0.2123, 0.3933, 0.9611], ["O", 0.308, 0.6695, 0.6386], ["Si", 0.9218, 0.1305, 0.9436], ["O", 0.3192, 0.2553, 0.7957], ["O", 0.2018, 0.2147, 0.6765], ["O", 0.4507, 0.5957, 0.7762], ["O", 0.7779, 0.6289, 0.7903], ["O", 0.3772, 0.2382, 0.8468], ["Si", 0.241, 0.3762, 0.6697], ["Si", 0.3142, 0.8031, 0.6528], ["O", 0.4934, 0.0242, 0.7152], ["O", 0.1812, 0.3892, 0.6395], ["O", 0.3211, 0.8001, 0.6875], ["O", 0.2733, 0.0269, 0.6855], ["O", 0.6094, 0.7947, 0.6357], ["Si", 0.0152, 0.2803, 0.708], ["Si", 0.4554, 0.8545, 0.7094], ["O", 0.8763, 0.6455, 0.9594], ["O", 0.5473, 0.4569, 0.8164], ["O", 0.9331, 0.8073, 0.9179]]}, "structure_after_r2scan": {"lattice_angstrom": [[9.567, 5.524, 0.0], [-9.567, 5.524, 0.0], [0.0, 0.0, 46.774]], "sites_fractional": [["Ga", 0.9977, 0.4972, 0.5936], ["Ga", 0.1642, 0.8317, 0.5997], ["Ga", 0.9962, 0.0106, 0.6003], ["Ga", 0.1549, 0.3221, 0.6041], ["Ga", 0.3327, 0.6634, 0.6011], ["Ga", 0.3278, 0.1629, 0.5975], ["Ga", 0.4966, 0.4978, 0.5945], ["Ga", 0.6592, 0.8303, 0.5995], ["Ga", 0.4921, 0.9931, 0.6017], ["Ga", 0.664, 0.3337, 0.6], ["Ga", 0.8366, 0.668, 0.6023], ["Ga", 0.82, 0.1576, 0.599], ["N", 0.1643, 0.6655, 0.586], ["N", 0.328, 0.9954, 0.5857], ["N", 0.165, 0.1693, 0.5851], ["N", 0.3283, 0.4962, 0.5869], ["N", 0.4943, 0.8303, 0.5855], ["N", 0.4972, 0.3315, 0.5856], ["N", 0.6683, 0.6635, 0.5871], ["N", 0.824, 0.9929, 0.5848], ["N", 0.6548, 0.164, 0.5864], ["N", 0.8329, 0.502, 0.5859], ["N", 1.0, 0.8396, 0.5878], ["N", 0.9931, 0.3276, 0.5868], ["Ga", 0.1681, 0.6682, 0.5438], ["Ga", 0.3333, 0.9991, 0.5443], ["Ga", 0.1661, 0.1674, 0.5442], ["Ga", 0.3311, 0.4994, 0.5447], ["Ga", 0.4995, 0.8337, 0.5446], ["Ga", 0.4996, 0.3322, 0.5437], ["Ga", 0.6684, 0.6678, 0.5444], ["Ga", 0.8323, 0.9986, 0.544], ["Ga", 0.6641, 0.1655, 0.5448], ["Ga", 0.8321, 0.5007, 0.5439], ["Ga", 0.0004, 0.8352, 0.5453], ["Ga", 0.9998, 0.3309, 0.5443], ["N", 0.0, 0.5, 0.5306], ["N", 0.1667, 0.8333, 0.5306], ["N", 0.0, 0.0, 0.5306], ["N", 0.1667, 0.3333, 0.5306], ["N", 0.3333, 0.6667, 0.5306], ["N", 0.3333, 0.1667, 0.5306], ["N", 0.5, 0.5, 0.5306], ["N", 0.6667, 0.8333, 0.5306], ["N", 0.5, 0.0, 0.5306], ["N", 0.6667, 0.3333, 0.5306], ["N", 0.8333, 0.6667, 0.5306], ["N", 0.8333, 0.1667, 0.5306], ["Ga", 0.0, 0.5, 0.4888], ["Ga", 0.1667, 0.8333, 0.4888], ["Ga", 0.0, 0.0, 0.4888], ["Ga", 0.1667, 0.3333, 0.4888], ["Ga", 0.3333, 0.6667, 0.4888], ["Ga", 0.3333, 0.1667, 0.4888], ["Ga", 0.5, 0.5, 0.4888], ["Ga", 0.6667, 0.8333, 0.4888], ["Ga", 0.5, 0.0, 0.4888], ["Ga", 0.6667, 0.3333, 0.4888], ["Ga", 0.8333, 0.6667, 0.4888], ["Ga", 0.8333, 0.1667, 0.4888], ["N", 0.1667, 0.6667, 0.4751], ["N", 0.3333, 1.0, 0.4751], ["N", 0.1667, 0.1667, 0.4751], ["N", 0.3333, 0.5, 0.4751], ["N", 0.5, 0.8333, 0.4751], ["N", 0.5, 0.3333, 0.4751], ["N", 0.6667, 0.6667, 0.4751], ["N", 0.8333, 1.0, 0.4751], ["N", 0.6667, 0.1667, 0.4751], ["N", 0.8333, 0.5, 0.4751], ["N", 0.0, 0.8333, 0.4751], ["N", 1.0, 0.3333, 0.4751], ["Ga", 0.1667, 0.6667, 0.4333], ["Ga", 0.3333, 1.0, 0.4333], ["Ga", 0.1667, 0.1667, 0.4333], ["Ga", 0.3333, 0.5, 0.4333], ["Ga", 0.5, 0.8333, 0.4333], ["Ga", 0.5, 0.3333, 0.4333], ["Ga", 0.6667, 0.6667, 0.4333], ["Ga", 0.8333, 1.0, 0.4333], ["Ga", 0.6667, 0.1667, 0.4333], ["Ga", 0.8333, 0.5, 0.4333], ["Ga", 0.0, 0.8333, 0.4333], ["Ga", 1.0, 0.3333, 0.4333], ["N", 0.0, 0.5, 0.4196], ["N", 0.1667, 0.8333, 0.4196], ["N", 0.0, 0.0, 0.4196], ["N", 0.1667, 0.3333, 0.4196], ["N", 0.3333, 0.6667, 0.4196], ["N", 0.3333, 0.1667, 0.4196], ["N", 0.5, 0.5, 0.4196], ["N", 0.6667, 0.8333, 0.4196], ["N", 0.5, 0.0, 0.4196], ["N", 0.6667, 0.3333, 0.4196], ["N", 0.8333, 0.6667, 0.4196], ["N", 0.8333, 0.1667, 0.4196], ["Ga", 0.0, 0.5, 0.3777], ["Ga", 0.1667, 0.8333, 0.3777], ["Ga", 0.0, 0.0, 0.3777], ["Ga", 0.1667, 0.3333, 0.3777], ["Ga", 0.3333, 0.6667, 0.3777], ["Ga", 0.3333, 0.1667, 0.3777], ["Ga", 0.5, 0.5, 0.3777], ["Ga", 0.6667, 0.8333, 0.3777], ["Ga", 0.5, 0.0, 0.3777], ["Ga", 0.6667, 0.3333, 0.3777], ["Ga", 0.8333, 0.6667, 0.3777], ["Ga", 0.8333, 0.1667, 0.3777], ["N", 0.1667, 0.6667, 0.3641], ["N", 0.3333, 1.0, 0.3641], ["N", 0.1667, 0.1667, 0.3641], ["N", 0.3333, 0.5, 0.3641], ["N", 0.5, 0.8333, 0.3641], ["N", 0.5, 0.3333, 0.3641], ["N", 0.6667, 0.6667, 0.3641], ["N", 0.8333, 1.0, 0.3641], ["N", 0.6667, 0.1667, 0.3641], ["N", 0.8333, 0.5, 0.3641], ["N", 0.0, 0.8333, 0.3641], ["N", 1.0, 0.3333, 0.3641], ["H", 0.3333, 1.0, 0.3423], ["H", 0.1667, 0.1667, 0.3423], ["H", 0.3333, 0.5, 0.3423], ["H", 0.5, 0.8333, 0.3423], ["H", 0.6667, 0.6667, 0.3423], ["H", 0.6667, 0.1667, 0.3423], ["H", 0.8333, 0.5, 0.3423], ["H", 0.0, 0.8333, 0.3423], ["H", 1.0, 0.3333, 0.3423], ["Ga", 0.0075, 0.4996, 0.9982], ["Ga", 0.1668, 0.8379, 0.9989], ["Ga", 0.004, 0.0111, 0.0009], ["Ga", 0.1751, 0.336, 0.9989], ["Ga", 0.3429, 0.6684, 0.9983], ["Ga", 0.3361, 0.1656, 0.9983], ["Ga", 0.5052, 0.502, 0.0009], ["Ga", 0.6712, 0.8335, 0.0014], ["Ga", 0.5018, 0.9991, 0.0021], ["Ga", 0.6719, 0.3349, 0.0005], ["Ga", 0.8397, 0.667, 0.9989], ["Ga", 0.8352, 0.1651, 0.0037], ["N", 0.1731, 0.671, 0.0115], ["N", 0.3337, 0.9999, 0.0134], ["N", 0.1759, 0.1718, 0.014], ["N", 0.3395, 0.5029, 0.0144], ["N", 0.504, 0.8345, 0.0145], ["N", 0.5035, 0.3328, 0.0127], ["N", 0.6753, 0.6666, 0.0144], ["N", 0.8335, 0.9992, 0.0154], ["N", 0.6704, 0.1694, 0.0153], ["N", 0.841, 0.5012, 0.0129], ["N", 0.9998, 0.8386, 0.0131], ["N", 0.0049, 0.3328, 0.0134], ["Ga", 0.1683, 0.6676, 0.0542], ["Ga", 0.3326, 0.0001, 0.0551], ["Ga", 0.1686, 0.1683, 0.0552], ["Ga", 0.334, 0.5007, 0.0553], ["Ga", 0.5, 0.8328, 0.0556], ["Ga", 0.4998, 0.3329, 0.0549], ["Ga", 0.6682, 0.6665, 0.0555], ["Ga", 0.833, 0.9991, 0.0564], ["Ga", 0.6668, 0.1672, 0.0563], ["Ga", 0.8347, 0.5004, 0.0549], ["Ga", 0.9993, 0.8338, 0.055], ["Ga", 0.0017, 0.3342, 0.0552], ["N", 0.0, 0.5, 0.0692], ["N", 0.1667, 0.8333, 0.0692], ["N", 0.0, 0.0, 0.0692], ["N", 0.1667, 0.3333, 0.0692], ["N", 0.3333, 0.6667, 0.0692], ["N", 0.3333, 0.1667, 0.0692], ["N", 0.5, 0.5, 0.0692], ["N", 0.6667, 0.8333, 0.0692], ["N", 0.5, 0.0, 0.0692], ["N", 0.6667, 0.3333, 0.0692], ["N", 0.8333, 0.6667, 0.0692], ["N", 0.8333, 0.1667, 0.0692], ["Ga", 0.0, 0.5, 0.1111], ["Ga", 0.1667, 0.8333, 0.1111], ["Ga", 0.0, 0.0, 0.1111], ["Ga", 0.1667, 0.3333, 0.1111], ["Ga", 0.3333, 0.6667, 0.1111], ["Ga", 0.3333, 0.1667, 0.1111], ["Ga", 0.5, 0.5, 0.1111], ["Ga", 0.6667, 0.8333, 0.1111], ["Ga", 0.5, 0.0, 0.1111], ["Ga", 0.6667, 0.3333, 0.1111], ["Ga", 0.8333, 0.6667, 0.1111], ["Ga", 0.8333, 0.1667, 0.1111], ["N", 0.1667, 0.6667, 0.1247], ["N", 0.3333, 1.0, 0.1247], ["N", 0.1667, 0.1667, 0.1247], ["N", 0.3333, 0.5, 0.1247], ["N", 0.5, 0.8333, 0.1247], ["N", 0.5, 0.3333, 0.1247], ["N", 0.6667, 0.6667, 0.1247], ["N", 0.8333, 1.0, 0.1247], ["N", 0.6667, 0.1667, 0.1247], ["N", 0.8333, 0.5, 0.1247], ["N", 0.0, 0.8333, 0.1247], ["N", 1.0, 0.3333, 0.1247], ["Ga", 0.1667, 0.6667, 0.1666], ["Ga", 0.3333, 1.0, 0.1666], ["Ga", 0.1667, 0.1667, 0.1666], ["Ga", 0.3333, 0.5, 0.1666], ["Ga", 0.5, 0.8333, 0.1666], ["Ga", 0.5, 0.3333, 0.1666], ["Ga", 0.6667, 0.6667, 0.1666], ["Ga", 0.8333, 1.0, 0.1666], ["Ga", 0.6667, 0.1667, 0.1666], ["Ga", 0.8333, 0.5, 0.1666], ["Ga", 0.0, 0.8333, 0.1666], ["Ga", 1.0, 0.3333, 0.1666], ["N", 0.0, 0.5, 0.1803], ["N", 0.1667, 0.8333, 0.1803], ["N", 0.0, 0.0, 0.1803], ["N", 0.1667, 0.3333, 0.1803], ["N", 0.3333, 0.6667, 0.1803], ["N", 0.3333, 0.1667, 0.1803], ["N", 0.5, 0.5, 0.1803], ["N", 0.6667, 0.8333, 0.1803], ["N", 0.5, 0.0, 0.1803], ["N", 0.6667, 0.3333, 0.1803], ["N", 0.8333, 0.6667, 0.1803], ["N", 0.8333, 0.1667, 0.1803], ["Ga", 0.0, 0.5, 0.2221], ["Ga", 0.1667, 0.8333, 0.2221], ["Ga", 0.0, 0.0, 0.2221], ["Ga", 0.1667, 0.3333, 0.2221], ["Ga", 0.3333, 0.6667, 0.2221], ["Ga", 0.3333, 0.1667, 0.2221], ["Ga", 0.5, 0.5, 0.2221], ["Ga", 0.6667, 0.8333, 0.2221], ["Ga", 0.5, 0.0, 0.2221], ["Ga", 0.6667, 0.3333, 0.2221], ["Ga", 0.8333, 0.6667, 0.2221], ["Ga", 0.8333, 0.1667, 0.2221], ["N", 0.1667, 0.6667, 0.2358], ["N", 0.3333, 1.0, 0.2358], ["N", 0.1667, 0.1667, 0.2358], ["N", 0.3333, 0.5, 0.2358], ["N", 0.5, 0.8333, 0.2358], ["N", 0.5, 0.3333, 0.2358], ["N", 0.6667, 0.6667, 0.2358], ["N", 0.8333, 1.0, 0.2358], ["N", 0.6667, 0.1667, 0.2358], ["N", 0.8333, 0.5, 0.2358], ["N", 0.0, 0.8333, 0.2358], ["N", 1.0, 0.3333, 0.2358], ["H", 0.3333, 1.0, 0.2576], ["H", 0.1667, 0.1667, 0.2576], ["H", 0.3333, 0.5, 0.2576], ["H", 0.5, 0.8333, 0.2576], ["H", 0.6667, 0.6667, 0.2576], ["H", 0.6667, 0.1667, 0.2576], ["H", 0.8333, 0.5, 0.2576], ["H", 0.0, 0.8333, 0.2576], ["H", 1.0, 0.3333, 0.2576], ["Si", 0.0186, 0.7905, 0.6589], ["O", 0.0823, 0.26, 0.7861], ["Si", 0.1519, 0.6342, 0.8968], ["O", 0.2898, 0.3528, 0.7489], ["O", 0.5798, 0.8731, 0.6893], ["O", 0.6984, 0.3605, 0.7943], ["O", 0.9707, 0.513, 0.7872], ["O", 0.8778, 0.6262, 0.8435], ["O", 0.1313, 0.8579, 0.961], ["O", 0.5323, 0.9745, 0.8782], ["O", 0.055, 0.5647, 0.8692], ["O", 0.9316, 0.225, 0.6785], ["Si", 0.876, 0.7133, 0.8165], ["O", 0.0012, 0.2779, 0.9269], ["O", 0.5964, 0.437, 0.6877], ["Si", 0.3034, 0.1255, 0.9266], ["Si", 0.6362, 0.4646, 0.7917], ["Nd", 0.676, 0.5201, 0.9227], ["O", 0.406, 0.4885, 0.6698], ["Si", 0.9802, 0.9637, 0.9062], ["O", 0.54, 0.1933, 0.6731], ["O", 0.8383, 0.2322, 0.7924], ["O", 0.8439, 0.8329, 0.8259], ["O", 0.1315, 0.0765, 0.7602], ["O", 0.8715, 0.0174, 0.7715], ["Nd", 0.4075, 0.5788, 0.8768], ["O", 0.6804, 0.3942, 0.6363], ["Si", 0.3728, 0.3476, 0.8264], ["O", 0.4463, 0.7996, 0.7405], ["O", 0.5242, 0.0301, 0.9639], ["O", 0.4343, 0.1991, 0.7266], ["O", 0.9484, 0.3664, 0.7261], ["Si", 0.2037, 0.2379, 0.7727], ["Si", 0.9735, 0.0141, 0.7461], ["O", 0.304, 0.7422, 0.8829], ["O", 0.5525, 0.4327, 0.762], ["Si", 0.8218, 0.3997, 0.7205], ["O", 0.9256, 0.8553, 0.7341], ["O", 0.679, 0.3139, 0.9606], ["O", 0.5577, 0.227, 0.877], ["Si", 0.54, 0.5439, 0.6908], ["O", 0.9996, 0.1263, 0.6303], ["O", 0.7645, 0.1197, 0.636], ["O", 0.0671, 0.9542, 0.6528], ["Si", 0.6593, 0.1622, 0.9515], ["O", 0.0847, 0.6947, 0.9183], ["O", 0.3551, 0.9162, 0.8358], ["Si", 0.8452, 0.3744, 0.8038], ["O", 0.857, 0.3851, 0.8381], ["O", 0.5554, 0.6592, 0.9163], ["O", 0.7969, 0.3848, 0.6862], ["Si", 0.9606, 0.9853, 0.8386], ["O", 0.3288, 0.1615, 0.9595], ["Nd", 0.4504, 0.782, 0.7895], ["O", 0.5388, 0.5376, 0.9622], ["O", 0.3886, 0.2753, 0.9088], ["Si", 0.9566, 0.7248, 0.7257], ["O", 0.4285, 0.9482, 0.6385], ["Si", 0.5286, 0.0945, 0.8967], ["Si", 0.9223, 0.1482, 0.7949], ["Si", 0.074, 0.6774, 0.7802], ["O", 0.0342, 0.4917, 0.9597], ["O", 0.8057, 0.4783, 0.891], ["O", 0.006, 0.7519, 0.6923], ["O", 0.0742, 0.7339, 0.7476], ["Si", 0.4139, 0.8526, 0.8586], ["O", 0.2337, 0.7428, 0.7884], ["Si", 0.0101, 0.751, 0.9403], ["O", 0.3069, 0.4344, 0.8386], ["O", 0.8747, 0.0113, 0.9194], ["O", 0.668, 0.6942, 0.6818], ["O", 0.0274, 0.7733, 0.7998], ["Si", 0.4457, 0.4893, 0.7533], ["O", 0.005, 0.101, 0.9675], ["Si", 0.1129, 0.4264, 0.9418], ["O", 0.9057, 0.0898, 0.827], ["Si", 0.6574, 0.3564, 0.6694], ["O", 0.4751, 0.0711, 0.7736], ["O", 0.9589, 0.9695, 0.8726], ["O", 0.4951, 0.5599, 0.7223], ["O", 0.3791, 0.0411, 0.9131], ["O", 0.8844, 0.6906, 0.6402], ["O", 0.1673, 0.4033, 0.6987], ["Si", 0.5333, 0.155, 0.7452], ["O", 0.5459, 0.4696, 0.8774], ["Nd", 0.2648, 0.9934, 0.8042], ["O", 0.4716, 0.7605, 0.843], ["O", 0.3189, 0.1634, 0.6356], ["Si", 0.4285, 0.1153, 0.6976], ["O", 0.7977, 0.1455, 0.962], ["O", 0.8431, 0.5551, 0.7285], ["O", 0.1431, 0.0569, 0.9152], ["Si", 0.8901, 0.5071, 0.8622], ["O", 0.156, 0.7875, 0.643], ["O", 0.6624, 0.1533, 0.9174], ["Si", 0.6697, 0.8299, 0.6688], ["O", 0.8282, 0.9586, 0.6697], ["O", 0.673, 0.8162, 0.9627], ["Si", 0.8825, 0.1082, 0.6543], ["Si", 0.4647, 0.3019, 0.8774], ["O", 0.108, 0.0279, 0.8257], ["O", 0.1912, 0.5253, 0.9129], ["Si", 0.2136, 0.0946, 0.6615], ["Si", 0.5352, 0.6798, 0.95], ["O", 0.9933, 0.141, 0.7247], ["O", 0.3956, 0.6801, 0.9604], ["O", 0.6921, 0.2737, 0.7382], ["O", 0.2107, 0.3924, 0.9614], ["O", 0.3102, 0.6715, 0.6391], ["Si", 0.9214, 0.1302, 0.9434], ["O", 0.3107, 0.2472, 0.7975], ["O", 0.2022, 0.2173, 0.6771], ["O", 0.4457, 0.5889, 0.7776], ["O", 0.7646, 0.6233, 0.7919], ["O", 0.362, 0.2333, 0.85], ["Si", 0.239, 0.3786, 0.6705], ["Si", 0.3153, 0.8048, 0.6533], ["O", 0.4916, 0.0268, 0.7159], ["O", 0.1803, 0.39, 0.64], ["O", 0.3222, 0.8024, 0.6879], ["O", 0.2744, 0.0289, 0.6852], ["O", 0.6159, 0.7946, 0.6366], ["Si", 0.0115, 0.2822, 0.7086], ["Si", 0.4566, 0.8587, 0.7099], ["O", 0.8695, 0.6428, 0.9588], ["O", 0.5376, 0.4437, 0.8185], ["O", 0.9325, 0.8068, 0.9177]]}, "definitions": "The barrier for holes is the channel's valence edge less the insulator's, and that for electrons is the insulator's conduction edge less the channel's. By our own rule, the glass's valence edge passes over one filled level for every 20 anions, which in oxides usually puts it 0.2 to 0.7 eV under the highest, and with nitrogen can put it further. Its conduction edge passes over up to as many empty levels that are spread over fewer than ten atoms.", "run_times": ["r²SCAN and HSE06 on the channel's crystal in our DFT code (4 atoms): 11 s on 16 vCPUs (Intel Xeon).", "melt, quench and vibrations of the glass with PET-MAD, 6 runs (115 atoms): 2,037 to 2,309 s each on 4 vCPUs (AMD EPYC).", "r²SCAN relaxation of the glass in our DFT code, 6 runs (115 atoms): 289 to 580 s each on 16 vCPUs (Intel Xeon).", "levels of the glass in our DFT code, once with HSE06 and twice with dielectric-dependent PBE0, 6 runs (115 atoms): 316 to 948 s each on 16 vCPUs (Intel Xeon).", "melt and quench of the insulator on the channel with PET-MAD, 10 runs (295 atoms): 845 to 1,666 s each on 16 vCPUs (AMD EPYC, Intel Xeon).", "r²SCAN relaxation of the stack in our DFT code, 10 runs (385 atoms): 523 to 1,460 s each on 16 vCPUs (Intel Xeon)."]}